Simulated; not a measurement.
{"formula": "Sr2MnTiO5", "space_group": "Ima2", "property": "refractive index and optical absorption", "method": {"name": "r²SCAN+U by independent particles, moved to HSE06's gap, without excitons, local fields, phonons or spin–orbit coupling", "program": "dft", "known_error": "We have no test on magnets, and in our tests on 54 other crystals with direct gaps over 1.2 eV, it missed the refractive index measured below the gap by 3% on average."}, "notes": ["In a magnet one shift for all transitions is crude, and those within an ion's own shell, which colour many such crystals, are missing.", "The onsets share the error of HSE06's gap. In our tests on 44 magnetic insulators of 3d metals, HSE06 missed the measured gap, mostly an edge of absorption, by 0.7 eV on average, and was usually too wide.", "The remaining notes are on the crystal's structure and ground state.", "In our tests on oxides of divalent Mn or Ni, the gap in r²SCAN with a U was mostly too narrow, by up to 1.8 eV.", "r²SCAN+U can choose the wrong magnetic order, or give one to a crystal that really has none."], "caution": "Some of these results are doubtful; see the notes after them.", "values": {"refractive_index_at_long_wavelengths": 2.1, "electronic_permittivity": 4.41, "refractive_index_at_589_nm": 2.21, "refractive_index_at_589_nm_by_polarisation": {"along a": 2.33, "along b": 2.16, "along c": 2.13}, "birefringence_at_long_wavelengths": 0.124, "birefringence_at_589_nm": 0.193, "abbe_number": null, "onset_of_direct_absorption_at_1_per_μm_eV": 2.9, "onset_above_band_gap_eV": 0.99, "onset_of_direct_absorption_at_10_per_μm_eV": 2.95, "direct_absorption_at_589_nm_per_μm": 0.036, "efficiency_of_an_ideal_solar_cell_0.5_μm_thick_by_direct_absorption_percent": 5.0}, "structure": {"cell": {"a": 15.899, "b": 5.599, "c": 5.548}, "sites": [["Sr", "8c", 0.113, 0.0101, 0], ["Mn", "4b", 0.25, 0.5572, 0.028], ["Ti", "4a", 0, 0, 0.4986], ["O", "4b", 0.25, 0.6088, 0.3879], ["O", "8c", 0.0069, 0.7464, 0.2439], ["O", "8c", 0.1241, 0.0329, 0.4828]], "relaxed_in": "r²SCAN+U (U = 1.7 eV on Mn and 1.4 eV on Ti)", "starting_structure": "a calculated one from the Materials Project"}, "ground_state": {"method": "r²SCAN+U", "program": "dft", "energy_above_hull_meV_per_atom": 42, "magnetic_order": "antiferromagnetic"}, "notes_on_the_results": {"notes": ["Every transition is moved up by 0.73 eV, which makes the least direct gap 1.98 eV, as in HSE06. The band gap in HSE06 is 1.91 eV, and without phonons nothing is absorbed between the two.", "The transition across r²SCAN+U's least direct gap is forbidden or nearly so: its Kane energy 2|p|²/m is under 0.01 eV. No transition at that point up to 3.0 eV higher has a mean Kane energy of 1 eV.", "Direct absorption that is under 1 per μm, but can still matter in a thick piece, begins at the least direct gap of 1.98 eV.", "The polarisations' onsets lie close together: their spread, from where one reaches 1 per μm to where all do, is 0.06 eV.", "Up to 9 eV, the mean ε₂, smoothed by 0.1 eV, has peaks of 1.4 at 3.1 eV and 4.8 at 5.3 eV.", "Light of 589 nm lies above the direct gap, so the index there is the real part of a complex one, which we haven't tested and which can change fast with the wavelength. The mean index rises by 0.1084 from 656 to 486 nm, for an Abbe number of 11.1, which doesn't count, since the crystal absorbs at or near those wavelengths.", "Sunlight (AM1.5G) offers 16.8 mA/cm² above the band gap of 1.91 eV, of which a film 500 nm thick on a mirror, with no reflection at its front, absorbs 3.5 by direct transitions. With only the radiative loss of a perfect absorber with that gap, a film's efficiency would be 5.0%."]}, "run_times": {"this_property": ["HSE06 single point with band energies (36 atoms, 16 k-points, bands at 3 k-points, spin-polarised): 2.1 min on 16 vCPUs (AMD EPYC).", "r²SCAN+U single point with independent-particle optics, 2 runs (36 atoms, 100 k-points, spin-polarised): 1.9 min (1 k-point for the optics, 126 empty bands) and 63 min (186 empty bands, k·p interpolation between the k-points) on 16 vCPUs (AMD EPYC).", "Together these used 18 vCPU-hours."]}}